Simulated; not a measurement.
{"material": "amorphous SiO₂/largely crystalline HfO₂ with an oxide layer of 75% In and 25% Ge", "family": "dipole layers between amorphous silica and largely crystalline hafnia", "design": {"dopant": "Ge", "codopant": "In", "share": 75}, "added_cations_1e14_per_cm2": {"Ge": 1.81, "In": 5.44}, "method": "Learned potentials made this structure. NEP89 quenched the two films, and PET-MAD relaxed them, and then, with every mass set to 25 u, melted the middle of the stack at 5000 K, held it at 3200 K for 4.5 ps, cooled it to 1400 K in 9 ps and then to 100 K, and relaxed it. r²SCAN at 500 eV (PAW, Γ point, dipole correction) then relaxed it for up to 12 steps, towards 0.12 eV/Å. Atoms tagged 0 stayed where the potentials put them, and those tagged 2 moved as one body. The undoped stacks' and crystalline oxides' values were calculated beforehand in the DFT code, with the same PAW files. A threshold shift is the vacuum step of a blank, which is the same stack with a layer of HfO₂, less this stack's.", "check_against_measurements": "This method missed its check: for six elements, differences between mean shifts were 0.32 V off, where 0.25 was allowed and predicting no change gives 0.44. That supports a large change's direction, and not its size. The other quantities are unchecked. No measured shift was compared for Ge. No measured shift was compared for In.", "limits": "There is no silicon channel, gate metal or fixed charge, and the layer was put at the interface by hand. The potentials have no explicit long-range electrostatics. PET-MAD's energies favour large dipoles more than r²SCAN's do, so it probably exaggerates differences between layers. The slab's free faces can set its gap. The melt's height is fixed by an assumed volume for each oxide, which the added thickness mostly repeats.", "note": "This is one small glass. Its step scatters from glass to glass by 0.6 to 1.2 V, depending on the layer, so only the mean of many is a prediction. A state's shares are as the DFT code divides it among the atoms, and another division would give other shares.", "zero_of_the_shifts": "The blank only adds HfO₂ to HfO₂, which should shift nothing, yet its vacuum step lies 0.26 ± 0.05 V from that of the stack with no layer, for an unknown cause. So the zero of these shifts is unsure by about that much, and those from the blank were mostly more negative than the measured ones. This layer's mean shift is negative from the blank and positive from the stack with no layer, so the calculation doesn't show which way it moves a threshold.", "threshold_shift_of_all_cells_V": {"mean": -0.143, "standard_error": 0.076, "cells": 127, "mean_from_the_stack_with_no_layer": 0.118}, "r2SCAN": {"vacuum_step_hafnia_less_silica_eV": -1.343, "slab_gap_eV": 3.138, "highest_filled_state_shares": {"Si": 0.01, "O": 0.95, "Hf": 0.02, "In": 0.02, "Ge": 0.0}, "lowest_empty_state_shares": {"Si": 0.03, "O": 0.57, "Hf": 0.03, "In": 0.33, "Ge": 0.05}, "threshold_shift_V": -0.799, "largest_force_left_eV_per_angstrom": 0.094, "dopants": {"Ge": {"effective_coordination_number": 3.98, "oxygen_bond_angstrom": 1.748, "share_of_its_oxygens_on_Si": 0.12, "share_of_its_oxygens_on_Hf": 0.5}, "In": {"effective_coordination_number": 4.42, "oxygen_bond_angstrom": 2.132, "share_of_its_oxygens_on_Si": 0.36, "share_of_its_oxygens_on_Hf": 0.45}}, "Si_O_Si_bridges": 43, "oxygens_on_one_Si": 10, "O_O_bonds": 0}, "structure_from_the_learned_potentials": {"cell_angstrom": [10.5, 10.5, 29.0], "elements": "Si Si O O O Si O Si Si O O Si O O Si O O O O O O Si O O Si Si Si Si O O O Si O O O O Si O Si O O O O O Si O O O Si O O Si O Si O O Si O O O Si O Si O O O O O Si O Si O Hf O Hf O O O O O O O O O Hf Hf Hf Hf O O O O O O O Hf Hf Hf O O O O O Hf Hf O O O O Hf O Hf O O O Hf O Hf Hf O Hf O O Hf O O O O Hf Hf Hf O Hf O O O O O Hf O Hf O O O O O O O In In O Ge O O In Ge In O O O In O O O In", "tags": "110100111011100001001011010000100110001000000011011111000101111100111011111111111121212121222112112221222221222212122122121212212121112121111222111111111111111111111", "positions_angstrom": [[9.205, 7.21, 11.603], [5.751, 7.548, 9.446], [6.332, 1.3, 5.123], [1.559, 4.36, 12.269], [5.314, 8.679, 8.331], [4.929, 1.329, 5.977], [5.427, 2.953, 13.653], [8.698, 4.509, 10.344], [9.831, 0.398, 14.211], [9.841, 3.925, 6.85], [3.99, 1.578, 11.994], [9.039, 1.916, 11.744], [0.062, 2.067, 11.24], [1.359, 10.039, 5.37], [8.41, 9.022, 7.317], [3.289, 8.158, 5.55], [5.456, 6.79, 6.346], [8.302, 6.036, 10.858], [3.045, 9.826, 7.563], [9.927, 9.384, 6.888], [4.485, 6.57, 9.932], [8.284, 3.799, 7.312], [2.19, 1.102, 10.164], [9.238, 1.641, 13.304], [10.483, 0.13, 6.015], [7.893, 8.512, 14.157], [7.74, 1.018, 5.898], [6.879, 6.454, 7.041], [4.402, 2.863, 6.057], [0.426, 1.409, 6.885], [10.365, 0.264, 9.383], [3.821, 6.833, 6.329], [3.861, 0.31, 5.287], [7.722, 10.174, 18.212], [10.288, 4.694, 10.303], [8.003, 7.577, 6.712], [0.567, 2.962, 7.276], [3.082, 6.84, 7.808], [0.696, 1.604, 9.853], [7.867, 2.301, 6.884], [8.279, 9.181, 8.909], [9.19, 0.723, 5.144], [6.716, 6.516, 8.66], [3.444, 5.372, 5.703], [4.472, 10.071, 8.336], [1.948, 3.514, 6.702], [8.278, 3.325, 11.402], [4.412, 10.475, 9.886], [2.856, 9.693, 5.933], [8.399, 7.576, 12.945], [7.047, 5.234, 14.707], [3.369, 5.796, 9.006], [6.142, 8.173, 10.877], [5.109, 9.504, 14.937], [8.104, 3.951, 8.904], [0.556, 2.949, 8.895], [3.469, 4.04, 6.652], [0.557, 9.978, 13.621], [7.447, 10.14, 6.679], [5.751, 3.536, 16.461], [4.29, 1.778, 13.578], [3.132, 9.567, 11.928], [0.992, 5.341, 11.15], [0.24, 6.648, 11.852], [3.98, 4.497, 8.158], [5.157, 0.792, 7.511], [2.124, 5.613, 9.99], [8.376, 0.603, 10.972], [3.372, 0.428, 11.039], [7.414, 4.981, 6.616], [9.126, 9.952, 10.072], [9.541, 8.655, 10.939], [7.612, 6.372, 19.759], [0.588, 7.969, 18.207], [7.537, 1.141, 19.688], [1.107, 5.407, 18.043], [9.31, 0.096, 20.152], [0.784, 2.712, 18.127], [7.491, 5.081, 18.078], [1.744, 6.626, 15.501], [5.864, 2.532, 20.205], [9.423, 2.603, 20.159], [2.375, 9.58, 23.868], [5.898, 7.848, 20.037], [2.373, 2.896, 22.343], [2.452, 3.97, 18.692], [5.873, 8.145, 22.348], [9.397, 9.174, 18.701], [4.124, 6.742, 21.862], [5.779, 5.313, 19.872], [9.375, 9.577, 23.873], [7.623, 9.264, 22.056], [2.373, 1.52, 23.815], [9.416, 7.872, 20.266], [5.578, 0.047, 19.371], [4.126, 0.231, 23.44], [2.181, 9.348, 18.271], [7.641, 6.21, 16.332], [2.374, 6.771, 23.818], [0.624, 9.264, 22.052], [0.626, 6.743, 21.861], [4.814, 0.37, 14.145], [0.623, 4.014, 22.05], [5.874, 2.897, 22.343], [7.625, 0.23, 23.441], [2.371, 4.329, 23.869], [7.622, 6.744, 21.862], [3.934, 5.328, 17.999], [4.122, 1.493, 21.859], [7.624, 5.48, 23.441], [0.626, 1.492, 21.857], [9.374, 2.896, 22.342], [5.877, 7.092, 16.764], [5.875, 4.325, 23.872], [7.893, 7.657, 18.193], [4.123, 5.48, 23.443], [7.625, 1.492, 21.858], [6.098, 8.873, 18.076], [0.624, 5.48, 23.44], [9.374, 6.767, 23.815], [0.531, 1.328, 19.747], [4.124, 4.014, 22.054], [0.382, 10.474, 18.233], [9.374, 8.146, 22.347], [2.441, 0.141, 19.775], [4.127, 9.267, 22.051], [9.374, 1.516, 23.811], [8.474, 9.993, 14.23], [2.375, 8.147, 22.345], [4.105, 1.301, 19.804], [0.625, 0.231, 23.439], [2.37, 7.908, 20.186], [4.102, 6.636, 19.688], [2.668, 0.128, 16.871], [5.873, 9.574, 23.877], [4.024, 2.677, 18.339], [9.374, 4.327, 23.87], [2.3, 2.641, 20.257], [5.868, 3.782, 18.423], [9.54, 5.144, 16.45], [0.685, 6.597, 19.75], [5.875, 1.514, 23.81], [7.624, 4.014, 22.053], [5.871, 6.766, 23.818], [2.957, 6.919, 12.818], [10.281, 1.071, 15.59], [7.582, 2.542, 18.293], [3.903, 8.111, 18.102], [3.876, 6.772, 16.242], [1.974, 8.568, 13.565], [9.465, 5.412, 19.734], [0.752, 5.435, 16.32], [2.43, 5.36, 20.131], [2.964, 2.314, 14.36], [1.622, 1.718, 16.09], [5.694, 4.172, 14.879], [9.318, 3.812, 18.335], [1.573, 3.948, 15.788], [8.408, 7.802, 15.502], [3.769, 8.553, 14.909], [4.554, 7.864, 12.069], [6.218, 8.632, 14.014], [5.667, 9.8, 16.388], [4.271, 5.253, 14.76], [2.545, 4.473, 13.964]]}, "structure_after_r2SCAN": {"cell_angstrom": [10.5, 10.5, 29.0], "elements": "Si Si O O O Si O Si Si O O Si O O Si O O O O O O Si O O Si Si Si Si O O O Si O O O O Si O Si O O O O O Si O O O Si O O Si O Si O O Si O O O Si O Si O O O O O Si O Si O Hf O Hf O O O O O O O O O Hf Hf Hf Hf O O O O O O O Hf Hf Hf O O O O O Hf Hf O O O O Hf O Hf O O O Hf O Hf Hf O Hf O O Hf O O O O Hf Hf Hf O Hf O O O O O Hf O Hf O O O O O O O In In O Ge O O In Ge In O O O In O O O In", "tags": "110100111011100001001011010000100110001000000011011111000101111100111011111111111121212121222112112221222221222212122122121212212121112121111222111111111111111111111", "positions_angstrom": [[9.105, 7.213, 11.634], [5.739, 7.54, 9.448], [6.332, 1.3, 5.123], [1.47, 4.366, 12.241], [5.314, 8.679, 8.331], [4.929, 1.329, 5.977], [5.188, 2.948, 13.685], [8.661, 4.524, 10.34], [9.674, 0.306, 14.14], [9.841, 3.925, 6.85], [3.832, 1.548, 12.016], [8.976, 1.925, 11.724], [0.003, 2.069, 11.226], [1.359, 10.039, 5.37], [8.41, 9.022, 7.317], [3.289, 8.158, 5.55], [5.456, 6.79, 6.346], [8.24, 6.037, 10.86], [3.045, 9.826, 7.563], [9.927, 9.384, 6.888], [4.472, 6.557, 9.927], [8.284, 3.799, 7.312], [2.133, 1.068, 10.129], [9.158, 1.607, 13.278], [10.483, 0.13, 6.015], [7.67, 8.477, 14.125], [7.74, 1.018, 5.898], [6.879, 6.454, 7.041], [4.402, 2.863, 6.057], [0.426, 1.409, 6.885], [10.31, 0.257, 9.401], [3.821, 6.833, 6.329], [3.861, 0.31, 5.287], [7.397, 10.117, 18.268], [10.247, 4.735, 10.269], [8.003, 7.577, 6.712], [0.567, 2.962, 7.276], [3.082, 6.84, 7.808], [0.649, 1.598, 9.847], [7.867, 2.301, 6.884], [8.279, 9.181, 8.909], [9.19, 0.723, 5.144], [6.716, 6.516, 8.66], [3.444, 5.372, 5.703], [4.472, 10.071, 8.336], [1.948, 3.514, 6.702], [8.241, 3.35, 11.407], [4.395, 10.505, 9.879], [2.856, 9.693, 5.933], [8.263, 7.491, 12.985], [6.751, 5.218, 14.789], [3.353, 5.792, 9.005], [6.115, 8.168, 10.88], [4.866, 9.455, 14.922], [8.104, 3.951, 8.904], [0.556, 2.949, 8.895], [3.469, 4.04, 6.652], [0.386, 9.893, 13.516], [7.447, 10.14, 6.679], [5.438, 3.444, 16.501], [4.075, 1.755, 13.603], [3.063, 9.518, 11.857], [0.943, 5.376, 11.132], [0.164, 6.673, 11.856], [3.98, 4.497, 8.158], [5.157, 0.792, 7.511], [2.09, 5.632, 9.979], [8.294, 0.637, 10.936], [3.308, 0.403, 11.01], [7.414, 4.981, 6.616], [9.064, 9.963, 10.094], [9.415, 8.682, 11.017], [7.279, 6.306, 19.791], [0.254, 7.898, 18.235], [7.218, 1.08, 19.723], [0.82, 5.357, 18.055], [8.995, 0.027, 20.189], [0.46, 2.659, 18.163], [7.167, 5.027, 18.104], [1.473, 6.497, 15.47], [5.534, 2.446, 20.236], [9.086, 2.524, 20.189], [2.043, 9.481, 23.903], [5.572, 7.767, 20.059], [2.041, 2.796, 22.378], [2.13, 3.899, 18.733], [5.541, 8.045, 22.383], [9.072, 9.114, 18.743], [3.792, 6.642, 21.897], [5.459, 5.235, 19.912], [9.043, 9.477, 23.908], [7.291, 9.164, 22.09], [2.041, 1.42, 23.85], [9.084, 7.792, 20.297], [5.233, -0.031, 19.384], [3.794, 0.131, 23.475], [1.847, 9.284, 18.304], [7.36, 6.216, 16.388], [2.042, 6.671, 23.853], [0.292, 9.164, 22.087], [0.295, 6.643, 21.896], [4.593, 0.349, 14.176], [0.292, 3.914, 22.085], [5.542, 2.797, 22.378], [7.293, 0.13, 23.476], [2.039, 4.229, 23.904], [7.29, 6.644, 21.897], [3.622, 5.262, 18.045], [3.791, 1.393, 21.894], [7.292, 5.38, 23.476], [0.294, 1.392, 21.892], [9.042, 2.796, 22.377], [5.565, 7.019, 16.825], [5.543, 4.225, 23.907], [7.58, 7.6, 18.222], [3.791, 5.38, 23.478], [7.293, 1.392, 21.893], [5.779, 8.822, 18.103], [0.293, 5.38, 23.475], [9.042, 6.667, 23.85], [0.211, 1.258, 19.779], [3.792, 3.915, 22.089], [0.064, 10.412, 18.269], [9.042, 8.046, 22.382], [2.116, 0.063, 19.808], [3.795, 9.167, 22.086], [9.042, 1.416, 23.846], [8.288, 9.945, 14.111], [2.043, 8.047, 22.38], [3.777, 1.226, 19.835], [0.293, 0.131, 23.474], [2.04, 7.825, 20.21], [3.772, 6.561, 19.723], [2.4, 0.063, 16.93], [5.541, 9.474, 23.912], [3.698, 2.614, 18.378], [9.043, 4.227, 23.905], [1.972, 2.558, 20.29], [5.538, 3.72, 18.456], [9.234, 5.128, 16.491], [0.358, 6.524, 19.776], [5.543, 1.415, 23.845], [7.293, 3.915, 22.088], [5.539, 6.666, 23.852], [2.884, 6.888, 12.743], [10.103, 0.888, 15.566], [7.258, 2.478, 18.328], [3.572, 8.053, 18.123], [3.574, 6.748, 16.267], [1.817, 8.5, 13.408], [9.145, 5.34, 19.747], [0.452, 5.36, 16.336], [2.099, 5.278, 20.173], [2.73, 2.265, 14.377], [1.391, 1.643, 16.098], [5.415, 4.136, 14.945], [8.992, 3.745, 18.36], [1.222, 3.85, 15.786], [8.082, 7.823, 15.532], [3.519, 8.517, 14.894], [4.509, 7.851, 12.062], [5.987, 8.61, 13.952], [5.437, 9.702, 16.376], [3.979, 5.189, 14.857], [2.28, 4.419, 14.026]]}, "run_times": ["melt and quench of 2 cells with the learned potential PET-MAD, 64 runs (165 atoms): 2,403 to 6,592 s each on 4 vCPUs (AMD EPYC, Intel Xeon).", "r²SCAN relaxation, 128 runs (165 atoms): 144 to 1,420 s each on 16 vCPUs (AMD EPYC, Intel Xeon).", "HSE06 single point, 4 runs (165 atoms): 436 to 690 s each on 16 vCPUs (AMD EPYC, Intel Xeon)."]}